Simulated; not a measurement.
{"formula": "K2Sn2S5", "space_group": "C2/c", "property": "relaxed structure and ground state", "method": {"name": "HSEsol", "program": "dft", "in_general": "The crystal is relaxed with density functional theory in a plane-wave PAW code, using HSEsol, a hybrid of PBEsol with a quarter of exact exchange at short range, with spin. DFT starts from a learned potential's guess (PET-MAD or PET-OMat) where that lies near the starting structure, and from the starting structure too where the guess goes far. A few collinear magnetic orders are tried wherever a moment survives, and the relaxation keeps the starting symmetry unless such an order lowers it. All this is at 0 K, for perfectly ordered crystals, without zero-point energy, spin–orbit coupling, a Hubbard U or long-range dispersion forces. Here r²SCAN relaxes each crystal first and searches its magnetic orders. HSEsol then relaxes it again on a coarser k-mesh, and its energy is corrected to the usual mesh by the change that r²SCAN shows between the two. In HSE06, where we tested it, that leaves an error of about 2 meV per atom in an insulator, and up to 20 in a metal. Where both functionals give a crystal no moments and a gap of over 0.15 eV, and r²SCAN shows that the coarser mesh displaces its structure, that is corrected in the same way.", "caveats": ["HSEsol keeps HSE06's screening length, which HSE06's authors chose partly by its agreement with 13 solids' measured band gaps, and this crystal may have been among them."]}, "structure": {"cell": {"a": 11.02, "b": 7.787, "c": 11.503, "beta": 108.19}, "sites": [["K", "8f", 0.2194, 0.1665, 0.3169], ["Sn", "8f", 0.0941, 0.3445, 0.942], ["S", "4e", 0, 0.816, 0.25], ["S", "8f", 0.0174, 0.3679, 0.1173], ["S", "8f", 0.1957, 0.0522, 0.0375]], "relaxed_in": "HSEsol", "starting_structure": "a calculated one from the Materials Project", "before_relaxation": {"space_group": "C2/c", "cell": {"a": 11.124, "b": 7.84, "c": 11.684, "beta": 108.38}, "sites": [["K", "8f", 0.2193, 0.165, 0.3168], ["Sn", "8f", 0.0939, 0.3439, 0.9422], ["S", "4e", 0, 0.8164, 0.25], ["S", "8f", 0.0191, 0.3687, 0.1175], ["S", "8f", 0.1964, 0.0512, 0.0379]]}}, "values": {"volume_Å3_per_atom": 26.05, "density_g_per_cm3": 3.37, "formation_energy_eV_per_atom": -0.855, "band_gap_eV": 2.42, "least_direct_gap_eV": 2.68, "magnetic_order": "none"}, "notes_on_the_results": {"notes": ["Relaxed K₂Sn₂S₅: space group C2/c, 18 atoms in the primitive cell, 26.05 Å³ per atom, 3.37 g/cm³", "Neighbours: K has 8 S at 3.08 to 3.61 Å [1 more S at 3.96 Å]. Sn has 5 S at 2.39 to 2.62 Å [SnS₅ trigonal bipyramid]. S1 has 2 Sn at 2.47 Å (119° apart) and 4 K (2 at 3.57 and 2 at 3.61 Å). S2 has 2 Sn at 2.42 and 2.54 Å (96° apart) and 3 K (1 at 3.08, 1 at 3.33 and 1 at 3.61 Å). S3 has 2 Sn at 2.39 and 2.62 Å (91° apart) and 3 K (1 at 3.13, 1 at 3.27 and 1 at 3.42 Å). The shortest Sn–Sn distance is 3.59 Å and K–Sn 3.83 Å.", "Formation energy: −0.855 eV per atom, from bcc K (space group Im-3m), grey Sn (space group Fd-3m) and orthorhombic S₈ (space group Fddd).", "Magnetism: no moments.", "r²SCAN had relaxed the crystal to 26.86 Å³ per atom.", "Band gap (HSEsol): 2.42 eV, indirect, from the zone-boundary point k = (1, 0, 0) to Γ. The least direct gap is 2.68 eV, at Γ. On this structure r²SCAN's gap is 2.01 eV, and its least direct gap is 2.25 eV. Here k is in the reciprocal axes of the conventional cell."]}, "run_times": {"this_calculation": ["r²SCAN single point, 2 runs (18 atoms): 5 s (15 k-points) and 17 s (24 k-points, spin-polarised) on 4 vCPUs (AMD EPYC).", "r²SCAN single point, 2 runs (18 atoms, 96 k-points): 6 to 8 s each on 16 vCPUs (AMD EPYC).", "r²SCAN relaxation (18 atoms, 24 k-points, 5 steps): 7 s on 16 vCPUs (AMD EPYC).", "HSEsol relaxation (18 atoms, 15 k-points, 5 steps): 5.4 min on 16 vCPUs (AMD EPYC).", "r²SCAN single point with band energies (18 atoms, 24 k-points, bands at 51 k-points): 9 s on 16 vCPUs (AMD EPYC).", "r²SCAN single point with band energies (18 atoms, 24 k-points, bands at 10 k-points): 9 s on 4 vCPUs (AMD EPYC).", "HSEsol single point with band energies (18 atoms, 24 k-points, bands at 1 k-point): 1.7 min on 16 vCPUs (AMD EPYC).", "Together these used 2.0 vCPU-hours."]}}